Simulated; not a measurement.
{"formula": "ScTiPd4Al2", "space_group": "P4/mmm", "property": "optical response and colour of a metal", "method": {"name": "r²SCAN", "program": "dft", "known_error": "In our tests on 21 metals, its reflectance near 633 nm missed the measured one by 4 percentage points in the median, but by 19 to 28 in copper, TiN and AuAl₂, and in an earlier test by 38 in VN."}, "notes": ["The spectrum is that of independent particles, without local fields or spin–orbit coupling. The free electrons' damping isn't calculated, but taken as 0.1 eV. The transitions between bands are smeared by 0.1 eV, and their lifetimes, which would smooth peaks and dips, are left out.", "A reflectance is a flat surface's at normal incidence, and the colour is that of its mirror reflection in daylight. They and ε are means over polarisations. The film is free-standing and has that mean ε, and the sunlight is AM1.5G. The sphere is far smaller than the wavelength, and a value for a range is a mean over photon energy. The dip is the lowest clear local minimum from 390 to 750 nm, and its place is only rough.", "The lowest plasmon is taken as the first energy at which ε₁ rises through zero with an ε₂ under 2, or under 5 if that zero is sharp. The strongest peak of energy loss can lie far higher. Over 8 eV ε₁ often grazes zero, so the plasmon can be many eV wide, and another zero could have counted. Its energy hasn't been tested against measurement."], "structure": {"cell": {"a": 4.437, "c": 6.282}, "sites": [["Sc", "1a", 0, 0, 0], ["Ti", "1d", 0.5, 0.5, 0.5], ["Pd", "4i", 0, 0.5, 0.2626], ["Al", "1b", 0, 0, 0.5], ["Al", "1c", 0.5, 0.5, 0]], "relaxed_in": "r²SCAN", "starting_structure": "a guess, made by putting other elements into another crystal's structure, and relaxing or resizing it with learned potentials"}, "values": {"unscreened_plasma_energy_of_free_electrons_eV": 4.43, "least_unscreened_plasma_energy_over_polarisations_eV": 4.35, "polarisation_of_plasmon_and_onset": "none, as they are those of the mean ε", "lowest_plasmon_eV": 12.9, "interband_onset_eV": null, "reflectance_percent": {"450 nm": 38, "550 nm": 45, "633 nm": 51, "650 nm": 51}, "permittivity_at_633_nm": {"ε1": -2.3, "ε2": 13}, "dip_in_reflectance": {"wavelength_nm": 420, "reflectance_percent": 35}, "interband_ε2": {"0.5 eV": 60, "0.75 eV": 34, "1 eV": 36, "1.25 eV": 23, "1.5 eV": 16, "2 eV": 12, "3 eV": 9.0, "5 eV": 10}, "plasmonic_quality_−ε1/ε2_at_633_nm": 0.18, "colour_CIELAB": {"L*": 74, "a*": 1, "b*": 9, "C*": 9}, "sunlight_absorbed_by_an_opaque_piece_percent": 44, "daylight_through_a_10_nm_film_percent": 36, "width_of_hyperbolic_range_eV": 0.0, "absorption_of_a_small_sphere_in_water_um2_per_um3": {"400 to 700 nm": 20, "700 to 1350 nm": 6.9}, "mean_interband_ε2_from_800_to_2500_nm": 31}, "ground_state": {"method": "r²SCAN", "program": "dft", "energy_above_hull_meV_per_atom": 0, "magnetic_order": "none"}, "notes_on_the_results": {"notes": ["The free electrons' plasma energy is 4.43 eV (4.5 across c and 4.4 along c). The mean ε₁ first rises through zero at 2.16 eV, but with an ε₂ of 11 that is too damped to count as a plasmon. The lowest zero that is sharp, or has little loss, is the plasmon at 12.90 eV.", "Up to 8 eV, the mean ε₂ of the transitions between bands has a local peak of 13 at 3.8 eV. It is already over 1 at 0.3 eV, the lowest energy that is looked at, so no onset is given. A clear window, in which it stays under 1 just above the plasmon, is looked for only where the plasmon lies under 5 eV.", "At 633 nm, by axis, ε is −4.4 + 14i across c and 1.9 + 12i along c. Depending on the polarisation, it reflects 55% across c and 42% along c, a contrast of 13 points.", "The absorption of a small sphere of it in water has no strong, clear peak between 0.5 and 5 eV, but rises to 49 μm² per μm³ by 5 eV. The sphere's plasmon needs ε₁ near −3.5 and a small ε₂.", "From 1.83 eV to 2.40 eV, ε₁ is negative for one polarisation and positive for another, and that is the widest of several such stretches. But to count as hyperbolic it has to be larger in size than ε₂ in both, and no such range is 0.05 eV wide. Within that stretch it comes nearest at 2.09 eV, where ε is −3.4 + 12i across c and 3.6 + 12i along c."]}, "run_times": {"this_property": ["r²SCAN single point with independent-particle optics (8 atoms, 490 k-points, 245-point k-mesh for the optics, 120 bands, k·p interpolation between the k-points): 65 s on 4 vCPUs (AMD EPYC)."]}}